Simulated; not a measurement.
{"formula": "Sr8Mg", "space_group": "I4/mmm", "property": "relaxed structure and formation energy", "method": {"name": "r²SCAN", "program": "dft", "known_error": "On alloys and other crystals with few anions or none in our tests, it missed measured formation enthalpies by 0.05 eV per atom and volumes by 1.5% on average. Its competing phases and elements may have used any of our builds. Put on one zero, their energies agreed within 0.13 meV per atom in nine of ten, but about one magnetic run in fifty ended in another state."}, "notes": ["A learned potential took the relaxation's first steps, and DFT finished it. No distortion of lower symmetry was looked for, except any that an order of spins or orbitals brings, so the crystal may be unstable against one.", "The hull is built from a list of measured and predicted phases of these elements, in the same method. Most of those were relaxed by a learned potential and then loosely by DFT, which in a few left the potential's cell as it was.", "The states at the Fermi level are averaged over about 0.1 eV.", "A label such as Sr1 counts that element's sites, in the structure's order.", "The formation energy is relative to fcc Sr (ferromagnetic in r²SCAN, unlike the real metal; the moments lower that metal by about 8 meV per Sr atom) and hcp Mg.", "Our list of phases has no other structure of this formula, so none was compared."], "values": {"formation_energy_eV_per_atom": 0.034, "energy_above_hull_meV_per_atom": 53, "cohesive_energy_eV_per_atom": 1.75, "band_gap_eV": 0.0, "states_at_fermi_level_per_eV_per_atom": 1.1, "unenhanced_sommerfeld_coefficient_mJ_per_K2_per_mol_of_atoms": 2.59, "density_g_per_cm3": 2.6, "volume_Å3_per_atom": 51.38, "magnetic_order": "none", "dimensions_of_bonding": 3, "is_polar": false, "nearest_neighbours_Å": {"Sr–Mg": 4.02, "Sr–Sr": 4.02}, "neighbours": {"Sr1": "10 Sr at 4.02 to 4.37 Å and 2 Mg at 4.02 Å [cuboctahedron]", "Sr2": "11 Sr at 4.10 to 4.39 Å and 1 Mg at 4.18 Å [cuboctahedron]", "Mg": "12 Sr (8 at 4.02 and 4 at 4.18 Å) [cuboctahedron]"}, "lowest_mixture_of_other_formulas": [{"formula": "Sr", "share_of_atoms": 0.833}, {"formula": "SrMg2", "space_group": "P6_3/mmc", "share_of_atoms": 0.167, "formation_energy_eV_per_atom": -0.111, "structure_is_from": "the Materials Project"}], "energy_above_that_mixture_meV_per_atom": 53}, "structure": {"cell": {"a": 12.746, "c": 5.693}, "sites": [["Sr", "8h", 0.3422, 0.3422, 0], ["Sr", "8i", 0.3276, 0, 0], ["Mg", "2a", 0, 0, 0]], "relaxed_in": "r²SCAN", "before_relaxation": {"source": "a calculated one from the Alexandria database", "space_group": "I4/mmm", "cell": {"a": 12.464, "c": 5.818}, "sites": [["Sr", "8h", 0.3409, 0.3409, 0], ["Sr", "8i", 0.3263, 0, 0], ["Mg", "2a", 0, 0, 0]]}}, "notes_on_the_results": {"notes": ["The relaxation ended with a net 0.16 μB in its cell of 9 atoms, which counts as only a trace, so the final run had no spin."]}, "run_times": {"relaxation_and_ground_state": ["The learned potential PET-MAD, first guess at the structure, which DFT may not use (9 atoms): 14 s on 4 vCPUs (Intel Xeon).", "r²SCAN single point, 3 runs (9 atoms): from 11 s (81 k-points, light settings) to 56 s (24 k-points, spin-polarised) on 4 vCPUs, summing to 91 s.", "r²SCAN relaxation, 3 runs (9 atoms): from 9 s (192 k-points, 2 steps) to 42 s (81 k-points, spin-polarised, 6 steps) on 16 vCPUs (AMD EPYC), summing to 84 s.", "r²SCAN single point with band energies (9 atoms, 160 k-points, bands at 82 k-points): 14 s on 16 vCPUs (AMD EPYC).", "Together these used 33 vCPU-minutes."]}}